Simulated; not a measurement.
{"formula": "Y2AgGe2", "space_group": "P4/mbm", "property": "plasma frequency and Fermi velocity", "method": {"name": "r²SCAN", "program": "The DFT code and BoltzTraP2 26.3.1", "known_error": "In our tests on 28 metals, its plasma frequencies missed the measured ones by 13% in the median and were mostly too high, most of all in the magnets Fe and FeSn, at 1.7 and 2.6 times the measured."}, "notes": ["BoltzTraP2 interpolated the bands from 110 irreducible k-points. The sums over the Fermi surface are at 300 K, without spin–orbit coupling. The plasma frequency is Drude's, unscreened. All electrons are taken to have one mean free path λ, which isn't calculated. Correlations that make electrons heavier are left out."], "structure": {"cell": {"a": 7.141, "c": 4.255}, "sites": [["Y", "4g", 0.1766, 0.6766, 0], ["Ag", "2b", 0, 0, 0.5], ["Ge", "4h", 0.3751, 0.8751, 0.5]], "relaxed_in": "r²SCAN", "starting_structure": "a calculated one from the Alexandria database"}, "values": {"plasma_frequency_eV": 3.65, "rms_fermi_velocity_1e5_m_per_s": 4.78, "resistivity_times_mean_free_path_1e-16_ohm_m2": 19.2, "lowest_plasma_frequency_eV": 3.35, "highest_plasma_frequency_eV": 3.8, "resistivity_times_mean_free_path_along_best_axis_1e-16_ohm_m2": 19.2, "resistivity_times_mean_free_path_along_worst_axis_1e-16_ohm_m2": 19.3}, "ground_state": {"method": "r²SCAN", "program": "dft", "energy_above_hull_meV_per_atom": 47, "magnetic_order": "none"}, "notes_on_the_results": {"notes": ["The plasma frequency is 3.80 eV in the ab plane and 3.35 along c, with a root mean square of 3.65. On their own k-mesh, these sums have 0.49 states per eV and atom at the Fermi level.", "The resistivity times λ is 19.2 × 10⁻¹⁶ Ω m² in the ab plane and 19.3 along c, with a harmonic mean of 19.2."]}, "run_times": {"this_property": ["r²SCAN single point with band energies (10 atoms, 192 k-points, bands at 48 k-points): 13 s on 4 vCPUs (AMD EPYC).", "r²SCAN single point with band energies, 2 runs (10 atoms, 192 k-points): 7 s (bands at 110 k-points) and 16 s (bands at 320 k-points) on 16 vCPUs (AMD EPYC).", "BoltzTraP2, band interpolation and Boltzmann transport, 2 runs (10 atoms, 7 bands): 6 s (48 irreducible k-points) and 6 s (110 irreducible k-points) on 4 vCPUs (AMD EPYC).", "Together these used 7.8 vCPU-minutes."]}}